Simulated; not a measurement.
{"formula": "La2Pt4CuGa3", "space_group": "P-4m2", "property": "orbital make-up of the electronic states", "method": {"name": "r²SCAN, with Löwdin's projections of the states", "program": "our DFT code", "known_error": "In our tests on 61 crystals, our DFT code and VASP agreed within 0.05 eV on a centre and 1 point on a share nine times in ten, but another choice of orbitals often changes a share by 10 to 60% of itself, and typically moves a centre by 0.1 eV, or by 0.3 for an early metal's d and 0.7 for a metal's p."}, "notes": ["Our DFT code projects the states on free atoms' orbitals, made orthogonal by Löwdin's method, and our own script averages over energy, so counts and shares are approximate.", "A shell's centre is the mean energy of the middle 80% of its filled states, over all its element's atoms, and its marks are the means around their 10% and 90% points. Its count includes its share of the bonds, so a formally empty shell has one too.", "Energies are from the Fermi level, and states are counted down to −12 eV, or −17 for La 5d, Ga 4s and Ga 4p. A shell may have gaps between its marks, so its centre is a mean and needn't be a level. Weight in a distant band can pull a mark far out, and the centre too.", "Densities of states are of both spins, and are converged to about 5%, except beside narrow peaks and in dips. Those at the Fermi level are averaged over about 0.1 eV, so beside a steep edge they take in its tail.", "The rest of the states lies in shells that aren't named, such as most elements' outer s, or in no orbital, as between the atoms. Most metals' empty p shells aren't projected on, so their neighbours' counts and shares take in part of that weight.", "The d shell of La is wide enough to take in part of the neighbours' states, so its weight in the filled states and at the Fermi level can be too high.", "The f shell of La is empty in the free atom, so its count is mixed in from other states, and its weight in the filled states and at the Fermi level depends much on the projection.", "These states are calculated without spin–orbit coupling, which would split Pt 5d."], "structure": {"cell": {"a": 4.191, "c": 10.884}, "sites": [["La", "2g", 0, 0.5, 0.2585], ["Pt", "1a", 0, 0, 0], ["Pt", "1b", 0.5, 0.5, 0], ["Pt", "2g", 0, 0.5, 0.6375], ["Cu", "1c", 0.5, 0.5, 0.5], ["Ga", "1d", 0, 0, 0.5], ["Ga", "2g", 0, 0.5, 0.8694]], "relaxed_in": "r²SCAN", "starting_structure": "a calculated one from the Alexandria database"}, "values": {"filled_shells": {"La 5d": {"electrons_per_atom": 2.0, "centre_eV": -2.99, "lower_mark_eV": -6.9, "upper_mark_eV": -0.4}, "La 4f": {"electrons_per_atom": 0.2, "centre_eV": -2.24, "lower_mark_eV": -4.8, "upper_mark_eV": -0.2}, "Pt 5d": {"electrons_per_atom": 9.0, "centre_eV": -3.72, "lower_mark_eV": -5.3, "upper_mark_eV": -2.1}, "Cu 3d": {"electrons_per_atom": 9.7, "centre_eV": -2.79, "lower_mark_eV": -4.3, "upper_mark_eV": -1.8}, "Ga 4s": {"electrons_per_atom": 1.2, "centre_eV": -6.95, "lower_mark_eV": -8.8, "upper_mark_eV": -1.6}, "Ga 4p": {"electrons_per_atom": 2.2, "centre_eV": -3.42, "lower_mark_eV": -6.0, "upper_mark_eV": -0.5}}, "states_at_the_fermi_level_per_eV_per_atom": 0.45, "mean_states_per_eV_per_atom_in_ranges_from_the_fermi_level": {"−1.5 to 0 eV": 0.41, "−0.3 to 0 eV": 0.41, "0 to 0.3 eV": 0.58, "0 to 1.5 eV": 0.57}, "shares_at_the_fermi_level_percent": {"Ga 4p": 29, "La 5d": 27, "Pt 5d": 23, "La 4f": 4, "Ga 4s": 4, "Cu 3d": 2, "the rest": 12}, "states_at_the_fermi_level_per_eV_per_atom_of_its_element": {"La 5d": 0.61, "La 4f": 0.087, "Pt 5d": 0.26, "Cu 3d": 0.1, "Ga 4s": 0.054, "Ga 4p": 0.43}}, "ground_state": {"method": "r²SCAN", "program": "our DFT code", "energy_above_hull_meV_per_atom": 14, "magnetic_order": "none"}, "notes_on_the_results": {"notes": ["Within 1.5 eV of the Fermi level the density of states, per eV and atom and averaged over about 0.1 eV, is highest (0.77) at +0.40 eV. Within 1.5 eV of the Fermi level it is lowest (0.32) at −1.15 eV."]}, "run_times": {"this_property": ["Our DFT code, r²SCAN single point with density of states (10 atoms, 324 k-points, 1,536-point k-mesh for the density of states): 42 s on 16 vCPUs (AMD EPYC)."]}}